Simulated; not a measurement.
{"step": "OH* → H* + O*", "face": "C49-TiSi₂(021)", "about": "Part of a network of reactions for the thermal atomic layer deposition of TiSi2 on itself. The slab was cut from the crystal at rev-vdW-DF2's lattice (a = 3.537, b = 13.585, c = 3.572 Å), and is 8.6 Å thick, with its lowest 56% of atoms held and Si outermost. In rev-vdW-DF2 it had the lowest surface energy, by only 0.1%, of 34 endings of 9 low-index faces that aren't polar, each in its smallest cell, at chemical potentials midway between those of the film's equilibria with its two neighbouring solids. In rev-vdW-DF2's tests of this slab with Cl, CO and an adatom, a finer k-mesh than the energies' moved an energy of adsorption by up to 0.010 eV (0.7%), a wider cell (where the site was the same) by 0.01 eV (0.8%), and more held layers by 0.04 eV (3.3%), where the percentages are of those energies' mean size. By rev-vdW-DF2's static energies this ending would take up more Si even at the film's Si-poor limit, so a lone fragment here binds to a face that would probably be partly covered. The solid TiSi2 of a cycle's reactions is the usual form, against which this one's static energy is -0.015 eV an atom in rev-vdW-DF2. The film is taken to be this form of the crystal, though it may grow in another, or be amorphous.", "method": "Plane-wave PAW DFT in our DFT code. rev-vdW-DF2 made the structures and vibrations, from starts that learned potentials proposed, and r²SCAN+rVV10, optB88-vdW and RPBE are single points on those structures. optB88-vdW is close kin to rev-vdW-DF2, so their agreement shows little, and RPBE has no dispersion, so it binds large fragments too weakly. A star marks what is adsorbed. Each fragment is alone in its cell on a clean face, where a film that grows is crowded and rough. Energies are electronic, with no zero-point energy unless they say so. The slab is Ti30Si60, with its lowest 50 atoms held, in a cell of 1.36 nm² by 22.5 Å, with a dipole correction. Its k-mesh is 2×2 shifted for structures and 3×3 for energies, which are extrapolated from a Gaussian smearing of 0.2 eV. Each energy had a search for lower electronic states. rev-vdW-DF2's also tested for a magnet, and the other methods have spin only where it found one. Wavenumbers are with the slab held still, so by the reduced mass the stretch of a bond to one of its atoms is too low, by up to about half where that atom is much the lighter. Reactants and products are each at their lowest found, and apart, from runs that aren't among those timed here. Atoms count as bonded within 1.22 times the sum of their covalent radii plus 0.1 Å, and hollows of different stacking aren't told apart.", "search": "The learned potential PET-MAD began 18 scans and 40 guesses with the bonds half made, and refined the lowest, which it also tried at 24 other places. Another learned potential climbed from 32 copies of the lowest tops. DFT tried 3 of the lowest paths, and a lower one may exist. Moves between sites and conformers are taken to be faster than the step. One calculator jumped between all these structures, which is the likely cause of any warning on its trajectory's energy.", "known_errors": ["Against 15 barriers of small molecules on Ru, Rh, Ir and NiAl, derived from measurements (three are those of functionals that match molecular beams, one of them RPBE), the mean absolute error was 0.41 eV (46% of the mean size) in rev-vdW-DF2, 0.50 (55%) in r²SCAN+rVV10, 0.35 (39%) in optB88-vdW and 0.16 (18%) in RPBE. On average rev-vdW-DF2 put the 7 from the gas 0.56 eV (77%) too low, the 5 splittings on the surface 0.29 eV (31%) too low and the 3 recombinations 0.28 eV (22%) too high. In rev-vdW-DF2, 29 differences between them of over 0.2 eV (0.87 on average) were 58% off, and 86% had the right sign. So rev-vdW-DF2 missed our pass mark (0.2 eV and 25%, with differences under 50% off and 85% right in sign). RPBE met it. Trends between faces are barely tested. No measured case had a halogen, a precursor or a large ligand, or was on Mo or a silicide.", "A random 162 steps were searched again on PET-MAD alone, about three times as hard and from another seed. In rev-vdW-DF2 its top was over 0.1 eV lower (about 14% of a typical barrier) in 24, and that much higher in 11. Only 10 of the lower ones were converged saddles that lead to the products, and those were at most 0.5 eV lower.", "As a test of the program alone, VASP made r²SCAN+rVV10 single points on the same structures for 1099 steps of smaller fragments without spin. Its barriers differed from our DFT code's by a mean 0.004 eV (0.6% of their mean size), and by at most 0.03."], "outcome": "The top is a saddle that was converged on DFT's forces, with a negative curvature along its mode. DFT relaxations from its two sides gave the structures before and after it. Those could stop at 0.05 eV/Å, so either may be a shelf and no true minimum.", "top_above_the_reactants_eV": {"rev-vdW-DF2": 0.85, "r²SCAN+rVV10": 1.02, "optB88-vdW": 0.84, "RPBE": 0.98, "range": "0.18 eV, 20% of their mean size (0.18 eV without RPBE)"}, "reaction_energy_eV": {"rev-vdW-DF2": -0.4, "r²SCAN+rVV10": -0.33, "optB88-vdW": -0.47, "RPBE": -0.27, "range": "0.20 eV, 54% of their mean size (0.14 eV without RPBE)", "signs": "agree"}, "rates": {"about": "By transition-state theory, at kT/h over the highest in free energy of the top and the two sides, with no tunnelling, diffusion or count of equivalent paths. Where two fragments meet, a constant is per site, and is to be multiplied by both coverages. The adsorbate's atoms vibrate harmonically on a rigid slab, with imaginary modes and those under 50 cm⁻¹ raised to that, which understates the entropy of what is loosely bound.", "°C": [200, 300, 400], "forward": {"rev-vdW-DF2_zero_point_change_to_the_top_eV": -0.17, "rev-vdW-DF2_prefactor_over_the_top_at_300_°C_per_s": "5.9e+12", "log10_rate_constant_per_s": {"rev-vdW-DF2": [5.5, 6.8, 7.7], "r²SCAN+rVV10": [3.7, 5.3, 6.4], "optB88-vdW": [5.6, 6.9, 7.8], "RPBE": [4.1, 5.7, 6.8], "range": [1.9, 1.6, 1.4], "range_without_RPBE": [1.9, 1.6, 1.4]}}, "backward": {"rev-vdW-DF2_zero_point_change_to_the_top_eV": -0.06, "rev-vdW-DF2_prefactor_over_the_top_at_300_°C_per_s": "1.0e+13", "log10_rate_constant_per_s": {"rev-vdW-DF2": [0.3, 2.5, 4.1], "r²SCAN+rVV10": [-0.8, 1.7, 3.4], "optB88-vdW": [-0.4, 2.0, 3.7], "RPBE": [0.3, 2.6, 4.2], "range": [1.1, 0.9, 0.8], "range_without_RPBE": [1.1, 0.8, 0.7]}}}, "in_rev-vdW-DF2": {"apart": {"OH*": "O to 1 Si and 1 Ti", "H*": "H to 1 Si", "O*": "O to 1 Si and 2 Ti"}, "along_the_path": {"before": {"eV_against_the_top_on_the_structures_mesh": -0.55, "parting_O1–H2_Å": 0.98, "bonded": "O to 1 Si and 2 Ti"}, "top": {"eV_against_the_top_on_the_structures_mesh": 0.0, "parting_O1–H2_Å": 1.27, "bonded": "O to 1 Si and 2 Ti; H to 1 Ti"}, "after": {"eV_against_the_top_on_the_structures_mesh": -1.24, "parting_O1–H2_Å": 2.69, "bonded": "O to 1 Si and 2 Ti; H to 1 Si"}}, "at_the_top": {"bonds_to_the_slab_Å": {"O1–Si(s)": [1.75], "O1–Ti(s)": [2.23, 2.29], "H2–Ti(s)": [2.02]}, "bader_charge_e": -1.15, "bader_charges_e": {"O1": -1.36, "H2": 0.21}, "work_function_eV": {"clean": 4.95, "with_it": 4.9}, "d_band_centre_of_the_bonded_atoms_when_clean_eV": 1.01, "largest_move_of_a_slab_atom_Å": 0.26, "wavenumbers_cm-1": "1365i 269 293 537 823 1165", "structure_Å": "O1 0.00 0.00 0.43; H2 -1.24 -0.28 0.47; Ti(s) -1.38 0.98 -1.11; Ti(s) 1.14 -1.27 -1.00; Si(s) 1.09 1.33 0.12"}}, "run_times": ["a search for a fragment's poses with the learned potential PET-MAD (92 atoms): 139 s on 16 vCPUs (AMD EPYC).", "a search for a step's saddles with the learned potential PET-MAD (92 atoms): 509 s on 16 vCPUs (Intel Xeon).", "rev-vdW-DF2 search for a saddle and its ends in our DFT code, with the learned potential PET-MAD choosing the steps (92 atoms): 936 s on 16 vCPUs (AMD EPYC).", "rev-vdW-DF2 relaxation of a slab in our DFT code (90 atoms): 52 s on 16 vCPUs (Intel Xeon).", "rev-vdW-DF2 single point on a slab in our DFT code, with a search for lower electronic states, 3 runs (90 to 92 atoms): 19 to 756 s each on 16 vCPUs (AMD EPYC, Intel Xeon).", "r²SCAN+rVV10 single point on a slab in our DFT code, with a search for lower electronic states, 2 runs (90 to 92 atoms): 239 to 310 s each on 16 vCPUs (AMD EPYC, Intel Xeon).", "optB88-vdW single point on a slab in our DFT code, with a search for lower electronic states, 2 runs (90 to 92 atoms): 46 to 60 s each on 16 vCPUs (AMD EPYC).", "RPBE single point on a slab in our DFT code, with a search for lower electronic states, 2 runs (90 to 92 atoms): 37 to 59 s each on 16 vCPUs (AMD EPYC, Intel Xeon).", "searches for saddles and their ends with a learned potential, and not DFT (92 atoms): 15 s on one shared H100.", "rev-vdW-DF2 force constants of an adsorbate by finite differences in our DFT code (92 atoms): 313 s on 16 vCPUs (Intel Xeon)."]}